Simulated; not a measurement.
{"material": "amorphous Al₀.₉Si₀.₁O₁.₅₅ on Si", "family": "amorphous insulators on silicon, germanium and other cubic channels", "design": {"channel": "Si", "host": "Al", "guest": "Si", "share": 0.1, "nitrogen": 0}, "what": "one periodic stack of amorphous Al₀.₉Si₀.₁O₁.₅₅ and Si(001), with two interfaces", "formula": "Al48O98Si93", "method": "A stack is periodic, with two abrupt interfaces on Si(001), and has no native oxide, interlayer, hydrogen or fixed charge. The insulator has just enough extra anions to take the electrons of the faces' cut bonds. The insulator was melted and quenched between the faces by the learned potential PET-MAD, with every mass set to 25 u, under restraints that keep the channel whole, its back bonds free of anions, the anions apart and the film unpolarised. Then r²SCAN relaxed it for up to about eight steps at one k-point, with the channel's inner planes held, and lined up the two sides by the potentials at their atoms. The insulator's edges are medians over 6 cells of the glass alone, which PET-MAD quenched and r²SCAN relaxed. They are from PBE0 with 1/ε∞ of exact exchange, in one snapshot of PET-MAD's zero-point and 300 K vibrations. The channel's edges are HSE06's at r²SCAN's lattice, with the valence edge raised as spin–orbit coupling raises r²SCAN's. The code is our DFT code, but for the channel's lattice and spin–orbit shift and the glass's ε∞, which are VASP's.", "check_against_measurements": {"summary": "This method failed its check, against internal photoemission from one group on 12 channels and photoemission from seven groups on silicon. Between channels, a change in the insulator's conduction edge over the channel's valence edge was 0.68 eV off (root mean square), where 0.5 was allowed and predicting no change gives 0.70. A change of insulator was 0.69 eV off for electrons, against 0.64, and 0.87 for holes, against 0.92. Without silica, both were about twice as far off as predicting no change. Against internal photoemission, the conduction edges of insulators other than silica lay 0.5 eV too low on silicon, on average, and 0.5 eV too high on germanium. Barriers for holes were 0.7 eV too high on average, and Al₂O₃'s and HfO₂'s on silicon 0.9 to 2.3 eV too high. Nine of the alloy channels weren't compared, SiGe among them. The channel's gap, which the barrier for electrons subtracts, is unchecked, as are the density, the permittivity and the bonds.", "properties": {}}, "caveats": ["The potential feels no long-range field, and it sets where the ions near the interface end up, and so the interface's dipole. Melting eight pairs again in r²SCAN moved their mean barriers by up to 0.7 eV, and the standard errors leave that out.", "A stack has a gap if r²SCAN gives it over 0.3 eV at its one k-point. The others are averaged in, and the mean is unsound if they are the majority.", "By our own rule, a cell is partly crystallised if its cations' strongest Bragg peak is over half a perfect crystal's. Glassy ones have 0.15 to 0.4 of it, and some lie between.", "The hybrid's gaps of these glasses can miss those of real films by about 2 eV either way. Silica's is 9.9 eV against a measured 8.9 (Afanas'ev and Stesmans, 2000)."], "why_null": "On silicon, melts by this potential put the conduction edges of Al₂O₃, AlN and ZrO₂ 0.9 to 1.7 eV below those from internal photoemission, so such melts' barriers are left null where the cations are mostly Al or mostly Zr.", "against_photoemission": "This very pair wasn't compared. In the check's Al₂O₃ on Si, the insulator's conduction edge over the channel's valence edge is 1.37 eV below the median of 4 series of measurements (whose values span 0.6 eV), and the barrier for holes is 1.87 eV above the median of 6 series of measurements (whose values span 1.0 eV). This design may miss by another amount.", "this_stack": {"electron_barrier_ev": null, "hole_barrier_ev": null, "r2scan_gap_at_one_k_point_ev": 1.093}, "mean_of_all_stacks": {"electron_barrier_ev": null, "hole_barrier_ev": null, "percent_with_a_gap": 100.0}, "partly_crystallised": false, "strongest_bragg_peak_of_the_cations": 0.22, "mean_atom_of_the_channel_faces": {"bonds_to_insulator_anions": 2.0, "bonds_to_insulator_cations": 0.0, "bonds_along_the_face": 0.0, "share_with_under_four_bonds": 0.0}, "largest_force_left_ev_angstrom": 0.133, "quench_ps": 13.8, "structure_from_learned_potential": {"lattice_angstrom": [[10.88, 0.0, 0.0], [0.0, 10.88, 0.0], [0.0, 0.0, 31.435]], "sites_fractional": [["Si", 0.0119, 0.0362, 0.4362], ["Si", 0.2169, 0.244, 0.4325], ["Si", 0.0124, 0.5268, 0.4347], ["Si", 0.2202, 0.7335, 0.4318], ["Si", 0.5326, 0.0188, 0.4384], ["Si", 0.7304, 0.2397, 0.4347], ["Si", 0.5144, 0.5196, 0.4317], ["Si", 0.7173, 0.7276, 0.4336], ["Si", 0.1149, 0.3825, 0.3889], ["Si", 0.3731, 0.1256, 0.3964], ["Si", 0.1153, 0.883, 0.3922], ["Si", 0.3689, 0.6277, 0.3903], ["Si", 0.6231, 0.3772, 0.3899], ["Si", 0.8734, 0.1347, 0.3903], ["Si", 0.6202, 0.874, 0.3907], ["Si", 0.8692, 0.629, 0.3911], ["Si", 0.9978, 0.2523, 0.3456], ["Si", 0.2512, 0.0007, 0.3491], ["Si", 0.9963, 0.7535, 0.3474], ["Si", 0.2495, 0.4996, 0.3464], ["Si", 0.4965, 0.248, 0.3483], ["Si", 0.7509, 0.0004, 0.3479], ["Si", 0.496, 0.7508, 0.3467], ["Si", 0.7508, 0.4998, 0.3468], ["Si", 0.125, 0.125, 0.3028], ["Si", 0.375, 0.375, 0.3028], ["Si", 0.125, 0.625, 0.3028], ["Si", 0.375, 0.875, 0.3028], ["Si", 0.625, 0.125, 0.3028], ["Si", 0.875, 0.375, 0.3028], ["Si", 0.625, 0.625, 0.3028], ["Si", 0.875, 0.875, 0.3028], ["Si", 0.0, 0.0, 0.2596], ["Si", 0.25, 0.25, 0.2596], ["Si", 0.0, 0.5, 0.2596], ["Si", 0.25, 0.75, 0.2596], ["Si", 0.5, 0.0, 0.2596], ["Si", 0.75, 0.25, 0.2596], ["Si", 0.5, 0.5, 0.2596], ["Si", 0.75, 0.75, 0.2596], ["Si", 0.125, 0.375, 0.2163], ["Si", 0.375, 0.125, 0.2163], ["Si", 0.125, 0.875, 0.2163], ["Si", 0.375, 0.625, 0.2163], ["Si", 0.625, 0.375, 0.2163], ["Si", 0.875, 0.125, 0.2163], ["Si", 0.625, 0.875, 0.2163], ["Si", 0.875, 0.625, 0.2163], ["Si", 0.0, 0.25, 0.173], ["Si", 0.25, 0.0, 0.173], ["Si", 0.0, 0.75, 0.173], ["Si", 0.25, 0.5, 0.173], ["Si", 0.5, 0.25, 0.173], ["Si", 0.75, 0.0, 0.173], ["Si", 0.5, 0.75, 0.173], ["Si", 0.75, 0.5, 0.173], ["Si", 0.125, 0.125, 0.1298], ["Si", 0.375, 0.375, 0.1298], ["Si", 0.125, 0.625, 0.1298], ["Si", 0.375, 0.875, 0.1298], ["Si", 0.625, 0.125, 0.1298], ["Si", 0.875, 0.375, 0.1298], ["Si", 0.625, 0.625, 0.1298], ["Si", 0.875, 0.875, 0.1298], ["Si", 0.0068, 0.9947, 0.0872], ["Si", 0.2475, 0.2567, 0.0854], ["Si", 0.0011, 0.497, 0.0854], ["Si", 0.2521, 0.7541, 0.0861], ["Si", 0.4949, 0.0007, 0.0862], ["Si", 0.7476, 0.2581, 0.0854], ["Si", 0.5032, 0.4954, 0.0844], ["Si", 0.7489, 0.7516, 0.0872], ["Si", 0.1262, 0.3785, 0.0384], ["Si", 0.3733, 0.1328, 0.043], ["Si", 0.1368, 0.883, 0.0398], ["Si", 0.3776, 0.627, 0.0446], ["Si", 0.6289, 0.3802, 0.035], ["Si", 0.8843, 0.1291, 0.0495], ["Si", 0.6195, 0.8714, 0.0443], ["Si", 0.8757, 0.6279, 0.0447], ["Si", 0.0122, 0.2269, 0.9997], ["Si", 0.2372, 0.0381, 0.9948], ["Si", 0.0232, 0.732, 0.0043], ["Si", 0.2364, 0.5332, 0.9986], ["Si", 0.5221, 0.2182, 0.9961], ["Si", 0.7384, 0.0217, 0.0117], ["Si", 0.5165, 0.7276, 0.9988], ["Si", 0.7411, 0.5364, 0.9948], ["O", 0.7325, 0.8624, 0.8955], ["O", 0.911, 0.1652, 0.8814], ["Al", 0.8917, 0.3006, 0.9088], ["O", 0.4474, 0.7669, 0.9559], ["Al", 0.0684, 0.7963, 0.9108], ["O", 0.4607, 0.9271, 0.7527], ["O", 0.4167, 0.0428, 0.6626], ["Al", 0.1617, 0.0537, 0.5663], ["O", 0.3345, 0.5825, 0.6945], ["O", 0.6455, 0.8285, 0.5603], ["O", 0.0422, 0.3519, 0.8185], ["O", 0.7991, 0.6048, 0.5457], ["Al", 0.0821, 0.4773, 0.7851], ["O", 0.2584, 0.63, 0.6054], ["O", 0.751, 0.7829, 0.6369], ["O", 0.3094, 0.2623, 0.8052], ["O", 0.0236, 0.9352, 0.7575], ["O", 0.9019, 0.3463, 0.5529], ["Al", 0.5158, 0.4516, 0.5762], ["O", 0.3117, 0.5013, 0.9556], ["Al", 0.0692, 0.8326, 0.7178], ["Si", 0.9931, 0.0496, 0.8683], ["O", 0.5159, 0.6171, 0.5766], ["O", 0.4909, 0.0452, 0.5707], ["O", 0.6581, 0.0711, 0.8545], ["O", 0.4278, 0.4158, 0.6245], ["Al", 0.1861, 0.5569, 0.707], ["Al", 0.4567, 0.513, 0.6692], ["O", 0.8225, 0.0534, 0.6617], ["Si", 0.319, 0.8891, 0.7671], ["O", 0.2194, 0.8202, 0.9045], ["Al", 0.4152, 0.0831, 0.5214], ["O", 0.9344, 0.4761, 0.7634], ["O", 0.2269, 0.8858, 0.7247], ["O", 0.2648, 0.0318, 0.5206], ["O", 0.0885, 0.51, 0.6657], ["O", 0.8507, 0.7295, 0.7861], ["Al", 0.8912, 0.8999, 0.7867], ["O", 0.1245, 0.4132, 0.5957], ["Al", 0.6429, 0.451, 0.8569], ["Al", 0.4195, 0.082, 0.9175], ["O", 0.2695, 0.4001, 0.8758], ["O", 0.9498, 0.9995, 0.4807], ["O", 0.0427, 0.6083, 0.5525], ["Al", 0.4015, 0.9565, 0.6099], ["O", 0.1824, 0.427, 0.7438], ["Al", 0.8846, 0.5704, 0.9034], ["O", 0.7457, 0.322, 0.8764], ["O", 0.7627, 0.2865, 0.4816], ["Al", 0.7494, 0.2743, 0.5363], ["O", 0.7565, 0.9657, 0.7643], ["O", 0.1516, 0.562, 0.8262], ["O", 0.9205, 0.9765, 0.832], ["Al", 0.618, 0.8626, 0.7578], ["Al", 0.0112, 0.7664, 0.566], ["O", 0.36, 0.8404, 0.5599], ["Al", 0.7254, 0.6775, 0.8236], ["O", 0.7569, 0.7913, 0.4778], ["O", 0.2737, 0.7918, 0.4751], ["O", 0.0056, 0.7057, 0.6208], ["Al", 0.8835, 0.7077, 0.6557], ["Al", 0.4112, 0.3143, 0.8492], ["O", 0.3153, 0.0104, 0.9514], ["O", 0.6288, 0.6339, 0.985], ["O", 0.2412, 0.2749, 0.6498], ["Al", 0.3831, 0.709, 0.5894], ["O", 0.1203, 0.628, 0.4453], ["O", 0.1207, 0.1303, 0.9834], ["O", 0.4878, 0.9296, 0.8894], ["O", 0.2574, 0.0093, 0.7905], ["O", 0.6386, 0.1218, 0.4395], ["O", 0.3698, 0.6523, 0.8775], ["Al", 0.2615, 0.1212, 0.8319], ["O", 0.9201, 0.8288, 0.6918], ["Si", 0.6291, 0.9246, 0.8663], ["Al", 0.3739, 0.7976, 0.9087], ["O", 0.8819, 0.2019, 0.7278], ["Al", 0.0252, 0.2609, 0.5774], ["Al", 0.6194, 0.981, 0.5425], ["Al", 0.8971, 0.0103, 0.5324], ["Al", 0.9106, 0.6243, 0.7451], ["Al", 0.3665, 0.506, 0.9046], ["O", 0.3134, 0.7711, 0.7965], ["O", 0.4702, 0.8121, 0.6257], ["O", 0.5212, 0.986, 0.492], ["Al", 0.2348, 0.2732, 0.7561], ["O", 0.5739, 0.2927, 0.8283], ["O", 0.6351, 0.1227, 0.9999], ["O", 0.9859, 0.2554, 0.6381], ["O", 0.8135, 0.5159, 0.95], ["O", 0.9918, 0.945, 0.9065], ["O", 0.4547, 0.2229, 0.5015], ["O", 0.0722, 0.6687, 0.7314], ["Al", 0.5252, 0.5543, 0.7684], ["O", 0.6342, 0.8278, 0.8228], ["O", 0.4974, 0.434, 0.8826], ["O", 0.1184, 0.1391, 0.4474], ["O", 0.5851, 0.6125, 0.6525], ["O", 0.3706, 0.399, 0.549], ["O", 0.7483, 0.0868, 0.5402], ["O", 0.0914, 0.0665, 0.6867], ["Al", 0.1116, 0.5776, 0.6053], ["Al", 0.1031, 0.3585, 0.6493], ["O", 0.6153, 0.6222, 0.4469], ["Al", 0.7634, 0.7516, 0.5307], ["O", 0.7515, 0.5822, 0.8699], ["O", 0.9277, 0.2749, 0.9612], ["O", 0.1251, 0.6317, 0.9856], ["Al", 0.9453, 0.1407, 0.677], ["O", 0.9638, 0.7851, 0.9591], ["O", 0.2465, 0.0219, 0.6143], ["Al", 0.2521, 0.8679, 0.5213], ["Al", 0.9207, 0.5081, 0.5316], ["Si", 0.6962, 0.2127, 0.8416], ["O", 0.5995, 0.1434, 0.7301], ["O", 0.9817, 0.4352, 0.8945], ["O", 0.0906, 0.192, 0.7662], ["Al", 0.5158, 0.0288, 0.7058], ["O", 0.3792, 0.1562, 0.8697], ["O", 0.9995, 0.0995, 0.5637], ["O", 0.7917, 0.212, 0.7997], ["O", 0.7998, 0.9799, 0.9683], ["O", 0.6345, 0.3562, 0.5617], ["O", 0.9545, 0.4815, 0.4786], ["O", 0.1901, 0.2201, 0.5692], ["O", 0.8182, 0.6133, 0.6983], ["O", 0.9749, 0.69, 0.8864], ["O", 0.2546, 0.3258, 0.475], ["O", 0.6429, 0.5406, 0.8069], ["O", 0.6052, 0.6994, 0.7477], ["Al", 0.6549, 0.6122, 0.7018], ["Al", 0.947, 0.2681, 0.7783], ["O", 0.8826, 0.8526, 0.5503], ["O", 0.1188, 0.8793, 0.553], ["O", 0.3937, 0.529, 0.7963], ["Al", 0.3049, 0.6329, 0.8245], ["Al", 0.8544, 0.8872, 0.9309], ["Al", 0.1448, 0.052, 0.7425], ["Al", 0.115, 0.4291, 0.8621], ["Al", 0.284, 0.3397, 0.5952], ["Al", 0.7731, 0.9113, 0.6732], ["O", 0.4842, 0.2041, 0.9461], ["O", 0.4598, 0.4583, 0.4755], ["O", 0.1293, 0.0962, 0.8591], ["O", 0.6311, 0.9068, 0.7003], ["Al", 0.7453, 0.1292, 0.7489], ["O", 0.2792, 0.1517, 0.7222], ["Si", 0.3835, 0.3508, 0.4991], ["Al", 0.6071, 0.7323, 0.6099], ["Al", 0.2577, 0.1125, 0.6649], ["O", 0.5567, 0.4868, 0.7179]]}, "structure_after_r2scan": {"lattice_angstrom": [[10.88, 0.0, 0.0], [0.0, 10.88, 0.0], [0.0, 0.0, 31.435]], "sites_fractional": [["Si", 0.018, 0.0262, 0.4353], ["Si", 0.2194, 0.2352, 0.4317], ["Si", 0.0152, 0.5174, 0.4333], ["Si", 0.2236, 0.7221, 0.4302], ["Si", 0.5367, 0.0119, 0.4358], ["Si", 0.7356, 0.2313, 0.4339], ["Si", 0.5178, 0.5109, 0.4311], ["Si", 0.7187, 0.7205, 0.4328], ["Si", 0.118, 0.3753, 0.3884], ["Si", 0.3755, 0.1202, 0.396], ["Si", 0.1202, 0.8761, 0.392], ["Si", 0.3717, 0.6186, 0.3898], ["Si", 0.6277, 0.3711, 0.3899], ["Si", 0.8777, 0.1269, 0.3905], ["Si", 0.6233, 0.8673, 0.3896], ["Si", 0.8713, 0.6231, 0.3912], ["Si", 0.9971, 0.2493, 0.3452], ["Si", 0.251, 0.9986, 0.3485], ["Si", 0.9961, 0.7509, 0.3473], ["Si", 0.2485, 0.4963, 0.3456], ["Si", 0.497, 0.2463, 0.3481], ["Si", 0.751, 0.9985, 0.3473], ["Si", 0.4949, 0.747, 0.3462], ["Si", 0.7505, 0.4982, 0.3463], ["Si", 0.125, 0.125, 0.3028], ["Si", 0.375, 0.375, 0.3028], ["Si", 0.125, 0.625, 0.3028], ["Si", 0.375, 0.875, 0.3028], ["Si", 0.625, 0.125, 0.3028], ["Si", 0.875, 0.375, 0.3028], ["Si", 0.625, 0.625, 0.3028], ["Si", 0.875, 0.875, 0.3028], ["Si", 0.0, 0.0, 0.2596], ["Si", 0.25, 0.25, 0.2596], ["Si", 0.0, 0.5, 0.2596], ["Si", 0.25, 0.75, 0.2596], ["Si", 0.5, 0.0, 0.2596], ["Si", 0.75, 0.25, 0.2596], ["Si", 0.5, 0.5, 0.2596], ["Si", 0.75, 0.75, 0.2596], ["Si", 0.125, 0.375, 0.2163], ["Si", 0.375, 0.125, 0.2163], ["Si", 0.125, 0.875, 0.2163], ["Si", 0.375, 0.625, 0.2163], ["Si", 0.625, 0.375, 0.2163], ["Si", 0.875, 0.125, 0.2163], ["Si", 0.625, 0.875, 0.2163], ["Si", 0.875, 0.625, 0.2163], ["Si", 0.0, 0.25, 0.173], ["Si", 0.25, 0.0, 0.173], ["Si", 0.0, 0.75, 0.173], ["Si", 0.25, 0.5, 0.173], ["Si", 0.5, 0.25, 0.173], ["Si", 0.75, 0.0, 0.173], ["Si", 0.5, 0.75, 0.173], ["Si", 0.75, 0.5, 0.173], ["Si", 0.125, 0.125, 0.1298], ["Si", 0.375, 0.375, 0.1298], ["Si", 0.125, 0.625, 0.1298], ["Si", 0.375, 0.875, 0.1298], ["Si", 0.625, 0.125, 0.1298], ["Si", 0.875, 0.375, 0.1298], ["Si", 0.625, 0.625, 0.1298], ["Si", 0.875, 0.875, 0.1298], ["Si", 0.0031, 0.9956, 0.0867], ["Si", 0.2464, 0.2575, 0.0859], ["Si", 0.0001, 0.4991, 0.0854], ["Si", 0.253, 0.7528, 0.0854], ["Si", 0.4982, 0.9973, 0.0858], ["Si", 0.7477, 0.2557, 0.0862], ["Si", 0.5027, 0.4965, 0.0846], ["Si", 0.7474, 0.7543, 0.0856], ["Si", 0.1225, 0.3789, 0.0386], ["Si", 0.3749, 0.1317, 0.0452], ["Si", 0.1345, 0.8821, 0.0397], ["Si", 0.3776, 0.6251, 0.0427], ["Si", 0.633, 0.3808, 0.0369], ["Si", 0.8739, 0.1236, 0.0479], ["Si", 0.6196, 0.8728, 0.0395], ["Si", 0.8763, 0.6299, 0.0435], ["Si", 0.0053, 0.2265, 0.002], ["Si", 0.2325, 0.0417, 0.998], ["Si", 0.0247, 0.732, 0.0023], ["Si", 0.2344, 0.529, 0.9976], ["Si", 0.5209, 0.2263, 0.0003], ["Si", 0.7324, 0.0257, 0.0036], ["Si", 0.5177, 0.7213, 0.9957], ["Si", 0.7448, 0.5326, 0.9947], ["O", 0.7415, 0.8397, 0.8915], ["O", 0.9391, 0.1375, 0.8866], ["Al", 0.8935, 0.2718, 0.9093], ["O", 0.4495, 0.7525, 0.9516], ["Al", 0.0802, 0.7699, 0.9088], ["O", 0.4816, 0.8884, 0.7519], ["O", 0.4402, 0.0098, 0.66], ["Al", 0.1731, 0.0261, 0.566], ["O", 0.3457, 0.5408, 0.6966], ["O", 0.6536, 0.8053, 0.5589], ["O", 0.0392, 0.3038, 0.8162], ["O", 0.8084, 0.5827, 0.5449], ["Al", 0.0713, 0.4284, 0.7818], ["O", 0.2689, 0.601, 0.6053], ["O", 0.7626, 0.7539, 0.6334], ["O", 0.3254, 0.2283, 0.8012], ["O", 0.0487, 0.8905, 0.7589], ["O", 0.9141, 0.3198, 0.5529], ["Al", 0.5271, 0.424, 0.5756], ["O", 0.3035, 0.4884, 0.9541], ["Al", 0.0833, 0.8253, 0.709], ["Si", 0.0193, 0.0338, 0.8654], ["O", 0.5275, 0.5892, 0.5755], ["O", 0.501, 0.0193, 0.5682], ["O", 0.6576, 0.0379, 0.8502], ["O", 0.4398, 0.3868, 0.6236], ["Al", 0.1927, 0.5307, 0.7061], ["Al", 0.4694, 0.48, 0.6693], ["O", 0.8345, 0.0233, 0.6576], ["Si", 0.3413, 0.847, 0.7666], ["O", 0.2284, 0.809, 0.9025], ["Al", 0.4228, 0.0642, 0.5198], ["O", 0.9366, 0.4834, 0.7647], ["O", 0.2515, 0.8583, 0.7242], ["O", 0.275, 0.0057, 0.5205], ["O", 0.1018, 0.4796, 0.6636], ["O", 0.8688, 0.7175, 0.7859], ["Al", 0.9102, 0.8844, 0.7855], ["O", 0.134, 0.3805, 0.596], ["Al", 0.6549, 0.4234, 0.8566], ["Al", 0.3833, 0.1368, 0.9252], ["O", 0.275, 0.3709, 0.8741], ["O", 0.9592, 0.9829, 0.4799], ["O", 0.0518, 0.5787, 0.5533], ["Al", 0.4163, 0.9244, 0.6067], ["O", 0.1776, 0.3873, 0.74], ["Al", 0.8993, 0.541, 0.9036], ["O", 0.7491, 0.2833, 0.876], ["O", 0.7706, 0.2731, 0.4815], ["Al", 0.7602, 0.2485, 0.5356], ["O", 0.7692, 0.9376, 0.7648], ["O", 0.1588, 0.5121, 0.82], ["O", 0.9553, 0.0174, 0.8176], ["Al", 0.6386, 0.8247, 0.7576], ["Al", 0.0223, 0.7387, 0.5656], ["O", 0.3703, 0.8118, 0.5597], ["Al", 0.7469, 0.6441, 0.8206], ["O", 0.7601, 0.7803, 0.4778], ["O", 0.2833, 0.7725, 0.4739], ["O", 0.0192, 0.6809, 0.6209], ["Al", 0.8937, 0.6804, 0.6542], ["Al", 0.4189, 0.3127, 0.8407], ["O", 0.3059, 0.0263, 0.9524], ["O", 0.6313, 0.6271, 0.9828], ["O", 0.2602, 0.2441, 0.6484], ["Al", 0.3939, 0.6789, 0.5888], ["O", 0.1202, 0.621, 0.4449], ["O", 0.1158, 0.1322, 0.9853], ["O", 0.4911, 0.866, 0.8742], ["O", 0.2867, 0.9685, 0.7923], ["O", 0.6409, 0.116, 0.4396], ["O", 0.3619, 0.6182, 0.8748], ["Al", 0.2926, 0.0897, 0.8316], ["O", 0.9234, 0.8027, 0.6911], ["Si", 0.632, 0.8867, 0.861], ["Al", 0.3814, 0.77, 0.9022], ["O", 0.9028, 0.1426, 0.7318], ["Al", 0.0394, 0.2342, 0.5769], ["Al", 0.6281, 0.9562, 0.5386], ["Al", 0.9079, 0.986, 0.5315], ["Al", 0.9321, 0.6235, 0.7417], ["Al", 0.3702, 0.477, 0.905], ["O", 0.3343, 0.7178, 0.7904], ["O", 0.4822, 0.7813, 0.6248], ["O", 0.5282, 0.9699, 0.4892], ["Al", 0.2444, 0.2383, 0.7533], ["O", 0.5801, 0.272, 0.8252], ["O", 0.626, 0.1233, 0.9875], ["O", 0.0078, 0.2151, 0.6421], ["O", 0.8195, 0.5068, 0.9504], ["O", 0.99, 0.9051, 0.8901], ["O", 0.4568, 0.2056, 0.5002], ["O", 0.0888, 0.6565, 0.7219], ["Al", 0.5376, 0.5158, 0.7683], ["O", 0.655, 0.7908, 0.818], ["O", 0.5061, 0.4154, 0.881], ["O", 0.1214, 0.1315, 0.448], ["O", 0.5973, 0.5807, 0.6522], ["O", 0.3795, 0.3783, 0.5484], ["O", 0.7581, 0.0625, 0.5385], ["O", 0.0955, 0.997, 0.6886], ["Al", 0.1217, 0.547, 0.6058], ["Al", 0.1195, 0.3252, 0.6507], ["O", 0.6159, 0.6158, 0.4468], ["Al", 0.7728, 0.7297, 0.5295], ["O", 0.7716, 0.5506, 0.8674], ["O", 0.918, 0.2662, 0.9628], ["O", 0.1266, 0.6317, 0.9834], ["Al", 0.9603, 0.0951, 0.6786], ["O", 0.9711, 0.7865, 0.9555], ["O", 0.2628, 0.9942, 0.6137], ["Al", 0.2631, 0.8428, 0.5209], ["Al", 0.9287, 0.4833, 0.5306], ["Si", 0.6924, 0.1814, 0.8393], ["O", 0.6097, 0.1102, 0.7276], ["O", 0.9858, 0.4002, 0.8924], ["O", 0.1161, 0.1436, 0.7667], ["Al", 0.533, 0.9895, 0.7047], ["O", 0.3967, 0.1497, 0.8707], ["O", 0.0113, 0.0729, 0.5639], ["O", 0.7898, 0.1804, 0.7989], ["O", 0.8039, 0.9836, 0.9612], ["O", 0.6459, 0.328, 0.5622], ["O", 0.9607, 0.4665, 0.4774], ["O", 0.2039, 0.1917, 0.5685], ["O", 0.8324, 0.587, 0.6961], ["O", 0.005, 0.6469, 0.8873], ["O", 0.2585, 0.3162, 0.4745], ["O", 0.6546, 0.5111, 0.8066], ["O", 0.6202, 0.662, 0.7464], ["Al", 0.6706, 0.5753, 0.7012], ["Al", 0.9657, 0.1697, 0.7878], ["O", 0.8957, 0.8272, 0.5489], ["O", 0.131, 0.8522, 0.5536], ["O", 0.4106, 0.4711, 0.7998], ["Al", 0.3102, 0.5855, 0.8219], ["Al", 0.8597, 0.8807, 0.9264], ["Al", 0.1734, 0.0077, 0.7432], ["Al", 0.1178, 0.3914, 0.8592], ["Al", 0.296, 0.313, 0.594], ["Al", 0.7839, 0.8822, 0.6698], ["O", 0.4527, 0.2504, 0.9539], ["O", 0.4665, 0.4443, 0.4751], ["O", 0.1594, 0.0714, 0.8603], ["O", 0.6492, 0.8714, 0.6997], ["Al", 0.7519, 0.0984, 0.7489], ["O", 0.2905, 0.1171, 0.7184], ["Si", 0.3894, 0.3357, 0.4976], ["Al", 0.6187, 0.702, 0.6087], ["Al", 0.2904, 0.0845, 0.662], ["O", 0.5696, 0.4511, 0.7173]]}, "definitions": "The barrier for holes is the channel's valence edge less the insulator's, and that for electrons is the insulator's conduction edge less the channel's. By our own rule, the glass's valence edge passes over one filled level for every 20 anions, which in oxides usually puts it 0.2 to 0.7 eV under the highest, and with nitrogen can put it further. Its conduction edge passes over up to as many empty levels that are spread over fewer than ten atoms.", "run_times": ["r²SCAN and HSE06 on the channel's crystal in our DFT code (8 atoms): 26 s on 16 vCPUs (Intel Xeon).", "melt, quench and vibrations of the glass with PET-MAD, 6 runs (125 atoms): 2,697 to 4,099 s each on 4 vCPUs (AMD EPYC).", "r²SCAN relaxation of the glass in our DFT code, 6 runs (125 atoms): 99 to 333 s each on 16 vCPUs (AMD EPYC, Intel Xeon).", "levels of the glass in our DFT code, once with HSE06 and twice with dielectric-dependent PBE0, 6 runs (125 atoms): 133 to 356 s each on 16 vCPUs (AMD EPYC, Intel Xeon).", "melt and quench of the insulator on the channel with PET-MAD, 10 runs (239 atoms): 725 to 1,711 s each on 16 vCPUs (AMD EPYC, Intel Xeon).", "r²SCAN relaxation of the stack in our DFT code, 10 runs (239 atoms): 59 to 265 s each on 16 vCPUs (AMD EPYC, Intel Xeon)."]}